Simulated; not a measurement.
{"formula": "K3Mg2VF9", "space_group": "P-3m1", "property": "Bader charges", "method": {"name": "r²SCAN+U (U = 1 eV on V), with Bader's analysis of the density", "program": "our DFT code", "known_error": "In our tests on over 100 crystals, our DFT code's and VASP's mean charges of an element differed by 0.01 e in the median, and by about 0.3 e at most, in perchlorates, where our DFT code's match a calculation with all the electrons."}, "notes": ["A Bader charge is not an oxidation state: in a salt it's usually smaller, and in an alloy it also counts how the atoms share the space.", "Our own script averages the atoms' charges, and gives any maximum of the density on a bond between two like atoms of a non-metal or metalloid to those atoms.", "The remaining notes are on the crystal's structure and ground state.", "In our tests on five chlorides and bromides, the gap in r²SCAN with a U was up to 1.5 eV too narrow. We have tested no fluoride, whose gap may be several eV too narrow.", "r²SCAN+U can choose the wrong magnetic order, or give one to a crystal that really has none."], "caution": "The crystal's structure or ground state is in some doubt; see the notes after the results.", "structure": {"cell": {"a": 5.696, "c": 6.987}, "sites": [["K", "1a", 0, 0, 0], ["K", "2d", "1/3", "2/3", 0.3359], ["Mg", "2d", "1/3", "2/3", 0.8396], ["V", "1b", 0, 0, 0.5], ["F", "3e", 0.5, 0, 0], ["F", "6i", 0.1708, 0.8292, 0.6731]], "relaxed_in": "r²SCAN+U (U = 1 eV on V)", "starting_structure": "a calculated one from the Alexandria database"}, "values": {"mean_charges_e": {"K": 0.89, "Mg": 1.79, "V": 1.61, "F": -0.87}, "mean_basin_volumes_Å3": {"K": 17.4, "Mg": 4.4, "V": 9.9, "F": 13.9}}, "ground_state": {"method": "r²SCAN+U", "program": "our DFT code", "energy_above_hull_meV_per_atom": 0, "magnetic_order": "ferromagnetic", "kind_of_order_is_decided_in_this_method": false}, "notes_on_the_results": {"notes": ["The remaining notes are on the crystal's structure and ground state.", "The magnetic order is undecided, since the lowest states are too close to rank with confidence.", "The gap depends on the order: in r²SCAN+U and on the same k-points, another state, with opposed spins and no net moment, has a gap that is 0.09 eV wider."]}, "run_times": {"this_property": ["Our DFT code, r²SCAN+U single point with Bader charges (15 atoms, 288 k-points, spin-polarised): 20 s on 16 vCPUs (Intel Xeon)."]}}